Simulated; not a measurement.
{"formula": "AgBSe2", "space_group": "I-42d", "property": "point defect", "of": {"defect": "V on Ag's site"}, "method": {"name": "r²SCAN supercell at one k-point, searched from several starting structures in PBEsol, corrected for its size, and set against HSE06's band edges", "program": "VASP 6.6.1, with our DFT code for the band edges and the permittivity, and pydefect 0.10.1 for the correction", "known_error": "Twenty-nine levels of Ti to Cu, nearly all in tetrahedral semiconductors, were 0.2 eV from measured ones on average, but both in gaps of over 3.5 eV were 0.8 too high; formation energies were 0.5 eV off for Schottky and Frenkel pairs, nearly all in halides, and a like calculation of neutral oxygen vacancies was 0.8 eV off."}, "notes": ["Charges from +4 to −2 were calculated, in a supercell of 48 atoms whose images lie 10.2 Å apart. There, at one mean-value k-point, away from Γ, VASP relaxed 40 defect structures with PBEsol, and then, with r²SCAN, the best at each charge that the defect held. A relaxation stops, often at its first step in the second functional, once it is predicted to gain under 4 meV more in the first or 8 meV in the second, and that gain is counted. One that runs out of steps may have up to 50 meV left. The size correction (after Kumagai and Oba) uses a static permittivity of 9.3 to 10.8 by axis.", "Only the nearest neighbours are listed, so longer bonds may be left out.", "The remaining notes are on the crystal's structure and ground state.", "r²SCAN puts Cu's and Ag's filled d levels too high, so such a compound's gap is typically 0.6 to 1.1 eV too narrow, and can close."], "caution": "Some of these results are doubtful; see the notes after them.", "values": {"stable_charges": null, "transition_levels": null, "formation_energy_with_fermi_level_at_valence_band_top_eV": null, "formation_energy_with_fermi_level_in_mid_gap_eV": null}, "structure": {"cell": {"a": 5.79, "c": 9.119}, "sites": [["Ag", "4a", 0, 0, 0], ["B", "4b", 0, 0, 0.5], ["Se", "8d", 0.3302, 0.25, 0.125]], "relaxed_in": "r²SCAN", "starting_structure": "a calculated one from the Alexandria database"}, "ground_state": {"method": "r²SCAN", "program": "our DFT code", "energy_above_hull_meV_per_atom": 54, "magnetic_order": "none"}, "notes_on_the_results": {"notes": ["The band edges are HSE06's, by our DFT code, 2.6 eV apart. Aligned by the mean electrostatic potential, HSE06's valence-band top lies 0.35 eV below r²SCAN's, and its conduction-band bottom 0.13 eV above r²SCAN's, whose gap is 2.13 eV with the supercell's settings. Unless it is said below, a deep level stays put while those edges move, so its depth changes by that edge's shift.", "The defect's levels aren't settled, since at a charge of −2 the whole cell rearranged. Started from the same rearrangement, the perfect supercell gains nothing that matters in PBEsol, so the rearrangement is the defect's own, and reaches too far for this cell.", "The study goes on without counting those runs of the defect, so none of the numbers below is settled. That leaves no calculated state at a charge of −2, though one there may be stable. It may lie far lower, so any formation energy below may be far too high, and any charge beyond those that were calculated is a guess. As the Fermi level rises through the gap, the defect's charge goes from +1 to −1. (+1/−1) lies 1.44 eV above the valence-band top and 1.17 eV below the conduction-band bottom. It takes more than one electron at once (negative U), and there the charge 0 lies 0.32 eV higher.", "At a charge of +1, with three unpaired electrons and 94% of the atoms' spin on one V, it has 6 Se at 2.56 to 3.00 Å, where Ag had 4 Se at 2.66 Å, and lies 0.8 Å off the site. At a charge of −1, with three unpaired electrons and 91% of the atoms' spin on one V, it has 1 B at 2.16 Å and 4 Se at 2.53 to 2.71 Å, where Ag had 4 Se at 2.66 Å, and one B atom has moved 1.5 Å towards the defect's site.", "Formation energy, not settled: 2.16 eV with the Fermi level in mid-gap (0.85 eV at the valence-band top and 1.12 eV at the conduction-band bottom), under the conditions of growth that favour the defect most, with chemical potentials, counted from the elements at 0 K, of −2.38 eV for V and −0.15 eV for Ag, in equilibrium with solid BSe from our own calculations, solid BSe₂ from the Materials Project, solid Ag₈BSe₆ (structure by analogy) and solid V₅Se₈ from the Materials Project. These energies put the crystal 54 meV per atom above its competing phases of other formulas, so it is taken as level with them, which narrows the chemical potentials' range or fixes them.", "At a charge of 0 the defect can capture an electron from the conduction-band bottom, which frees 1.49 eV. Its luminescence isn't settled, since with the atoms held the charge of −1 didn't stay on the defect, so these numbers are only for information. The atoms then move, by 13.4 amu^½ Å in mass-weighted distance, and give 1.98 eV to phonons, which is more than that, so it gives off no light. Of that relaxation, 0.07 eV is the correction for the cell's size, mostly for the ions' polarisation beyond it. The motion and its forces are only those within the cell. By the forces that set off that motion, the phonons' mean energy is 5 meV, and so the Huang–Rhys factor is 374. The two states' parabolas cross 0.03 eV up, which is the classical barrier to capture without light. Any error in HSE06's gap passes into these energies. This capture is at the level (0/−1), 1.13 eV above the valence-band top and 1.49 eV below the conduction-band bottom. That isn't among the levels above, since the state at a charge of 0 misses being stable by 0.32 eV where it comes nearest. In that state, with four unpaired electrons and 91% of the atoms' spin on one V, it has 4 Se at 2.57 to 2.62 Å, where Ag had 4 Se at 2.66 Å.", "At a charge of −2 at least one starting structure didn't settle, or rearranged the whole cell, and is left out. Where V has a partly filled d or f shell, its levels are less sure, since r²SCAN misplaces such a shell.", "These further numbers aren't settled. A state at a charge of −2 isn't counted, since the whole cell rearranged. If it is counted, then by r²SCAN's own states, at +4, +3, +2, +1, 0, −1 and −2, the uncounted state at a charge of −2 misses being stable by 0.73 eV."]}, "run_times": {"this_property": ["Our DFT code, r²SCAN single point (8 atoms, 75 k-points): 8 s on 4 vCPUs (Intel Xeon Platinum 8488C).", "Our DFT code, HSE06 single point with band energies (8 atoms, 75 k-points, bands at 5 k-points): 72 s on 16 vCPUs (Intel Xeon).", "Our DFT code, r²SCAN single point with band energies (8 atoms, 5×5×5 k-mesh, bands at 4 k-points): 7 s on 4 vCPUs (Intel Xeon).", "Our DFT code, r²SCAN DFPT Γ-point phonons, permittivity and Born charges with their ground state (8 atoms, 5×5×5 k-mesh, further k-points of its own for the field's response): 32 s on 16 vCPUs (AMD EPYC).", "pydefect, finite-size charge corrections, 42 runs: 2 to 3 s each on 4 vCPUs, summing to 1.9 min.", "Its runs, timed or not, include those on the perfect crystal, and any on an element, but not those behind its hull of competing phases."]}}